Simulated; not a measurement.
{"step": "cyclo[CCCCHCH]* → CCHCHCC*", "face": "RuAl(100)", "about": "Part of a network of reactions for the thermal atomic layer deposition of RuAl on itself. The slab was cut from the crystal at rev-vdW-DF2's lattice (a = 2.993 Å), and is 8.8 Å thick, with its lowest 57% of atoms held and Al outermost. In rev-vdW-DF2 it had the lowest surface energy of 8 endings of 5 low-index faces that aren't polar, each in its smallest cell, at chemical potentials midway between those of the film's equilibria with its two neighbouring solids. In rev-vdW-DF2's tests of this slab with Cl, CO and an adatom, a finer k-mesh than the energies' moved an energy of adsorption by up to 0.02 eV (0.9%), a wider cell (where the site was the same) by 0.02 eV (0.9%), and more held layers by 0.02 eV (1.2%), where the percentages are of those energies' mean size.", "method": "Plane-wave PAW DFT in our DFT code. rev-vdW-DF2 made the structures and vibrations, from starts that learned potentials proposed, and r²SCAN+rVV10, optB88-vdW and RPBE are single points on those structures. optB88-vdW is close kin to rev-vdW-DF2, so their agreement shows little, and RPBE has no dispersion, so it binds large fragments too weakly. A star marks what is adsorbed. Each fragment is alone in its cell on a clean face, where a film that grows is crowded and rough. Energies are electronic, with no zero-point energy unless they say so. The slab is Al48Ru36, with its lowest 48 atoms held, in a cell of 1.07 nm² by 25 Å, with a dipole correction. Its k-mesh is 2×2 shifted for structures and 3×3 for energies, which are extrapolated from a Gaussian smearing of 0.2 eV. Each energy had a search for lower electronic states. rev-vdW-DF2's also tested for a magnet, and the other methods have spin only where it found one. Wavenumbers are with the slab held still, so by the reduced mass the stretch of a bond to one of its atoms is too low, by up to about half where that atom is much the lighter. Reactants and products are each at their lowest found, and apart, from runs that aren't among those timed here. Atoms count as bonded within 1.22 times the sum of their covalent radii plus 0.1 Å, and hollows of different stacking aren't told apart.", "search": "The learned potential PET-MAD began 18 scans and 40 guesses with the bonds half made, and refined the lowest, which it also tried at 24 other places. Another learned potential climbed from 32 copies of the lowest tops. DFT tried 1 of the lowest paths, and a lower one may exist. Moves between sites and conformers are taken to be faster than the step. One calculator jumped between all these structures, which is the likely cause of any warning on its trajectory's energy.", "known_errors": ["Against 15 barriers of small molecules on Ru, Rh, Ir and NiAl, derived from measurements (three are those of functionals that match molecular beams, one of them RPBE), the mean absolute error was 0.41 eV (46% of the mean size) in rev-vdW-DF2, 0.50 (55%) in r²SCAN+rVV10, 0.35 (39%) in optB88-vdW and 0.16 (18%) in RPBE. On average rev-vdW-DF2 put the 7 from the gas 0.56 eV (77%) too low, the 5 splittings on the surface 0.29 eV (31%) too low and the 3 recombinations 0.28 eV (22%) too high. In rev-vdW-DF2, 29 differences between them of over 0.2 eV (0.87 on average) were 58% off, and 86% had the right sign. So rev-vdW-DF2 missed our pass mark (0.2 eV and 25%, with differences under 50% off and 85% right in sign). RPBE met it. Trends between faces are barely tested. No measured case had a halogen, a precursor or a large ligand, or was on Mo or a silicide.", "A random 162 steps were searched again on PET-MAD alone, about three times as hard and from another seed. In rev-vdW-DF2 its top was over 0.1 eV lower (about 14% of a typical barrier) in 24, and that much higher in 11. Only 10 of the lower ones were converged saddles that lead to the products, and those were at most 0.5 eV lower.", "As a test of the program alone, VASP made r²SCAN+rVV10 single points on the same structures for 1099 steps of smaller fragments without spin. Its barriers differed from our DFT code's by a mean 0.004 eV (0.6% of their mean size), and by at most 0.03."], "outcome": "The top is a saddle that was converged on DFT's forces, with a negative curvature along its mode. DFT relaxations from its two sides gave the structures before and after it. Those could stop at 0.05 eV/Å, so either may be a shelf and no true minimum.", "top_above_the_reactants_eV": {"rev-vdW-DF2": 1.53, "r²SCAN+rVV10": 1.47, "optB88-vdW": 1.62, "RPBE": 1.66, "range": "0.19 eV, 12% of their mean size (0.15 eV without RPBE)"}, "reaction_energy_eV": {"rev-vdW-DF2": 0.52, "r²SCAN+rVV10": 0.55, "optB88-vdW": 0.52, "RPBE": 0.66, "range": "0.14 eV, 25% of their mean size (0.03 eV without RPBE)", "signs": "agree"}, "rates": {"about": "By transition-state theory, at kT/h over the highest in free energy of the top and the two sides, with no tunnelling, diffusion or count of equivalent paths. Where two fragments meet, a constant is per site, and is to be multiplied by both coverages. The adsorbate's atoms vibrate harmonically on a rigid slab, with imaginary modes and those under 50 cm⁻¹ raised to that, which understates the entropy of what is loosely bound.", "°C": [200, 300, 400], "forward": {"rev-vdW-DF2_zero_point_change_to_the_top_eV": -0.1, "rev-vdW-DF2_prefactor_over_the_top_at_300_°C_per_s": "1.2e+13", "log10_rate_constant_per_s": {"rev-vdW-DF2": [-2.3, 0.4, 2.4], "r²SCAN+rVV10": [-1.6, 1.0, 2.9], "optB88-vdW": [-3.3, -0.4, 1.7], "RPBE": [-3.7, -0.7, 1.4], "range": [2.1, 1.7, 1.5], "range_without_RPBE": [1.7, 1.4, 1.2]}}, "backward": {"rev-vdW-DF2_zero_point_change_to_the_top_eV": -0.03, "rev-vdW-DF2_prefactor_over_the_top_at_300_°C_per_s": "2.0e+13", "log10_rate_constant_per_s": {"rev-vdW-DF2": [2.9, 4.7, 6.0], "r²SCAN+rVV10": [3.8, 5.5, 6.7], "optB88-vdW": [1.9, 3.9, 5.4], "RPBE": [3.0, 4.9, 6.2], "range": [1.9, 1.6, 1.3], "range_without_RPBE": [1.9, 1.6, 1.3]}}}, "in_rev-vdW-DF2": {"apart": {"cyclo[CCCCHCH]*": "C to 2 Al and 1 Ru; C to 1 Al (×3); C to 2 Al", "CCHCHCC*": "C to 2 Al and 1 Ru (×2); C to 2 Al; C to 1 Al"}, "along_the_path": {"before": {"eV_against_the_top_on_the_structures_mesh": -1.52, "parting_C1–C2_Å": 1.46, "bonded": "C to 1 Al and 1 Ru; C to 2 Al; C to 1 Al (×3)"}, "top": {"eV_against_the_top_on_the_structures_mesh": 0.0, "parting_C1–C2_Å": 2.24, "bonded": "C to 4 Al and 1 Ru; C to 2 Al and 1 Ru; C to 1 Al (×2); C to 2 Al"}, "after": {"eV_against_the_top_on_the_structures_mesh": -0.62, "parting_C1–C2_Å": 3.43, "bonded": "C to 2 Al and 1 Ru; C to 2 Al; C to 1 Al (×2)"}}, "at_the_top": {"bonds_to_the_slab_Å": {"C1–Al(s)": [2.1, 2.13, 2.44, 2.47], "C1–Ru(s)": [2.18], "C2–Al(s)": [1.95, 2.34], "C2–Ru(s)": [2.4], "C3–Al(s)": [2.3], "C5–Al(s)": [2.35], "C7–Al(s)": [2.1, 2.39]}, "own_bonds_Å": {"C2–C3": 1.4, "C3–H4": 1.1, "C3–C5": 1.44, "C5–H6": 1.09, "C1–C7": 1.39, "C5–C7": 1.42}, "bader_charge_e": -3.04, "bader_charges_e": {"C1": -1.09, "C2": -1.0, "C3": -0.19, "H4": 0.02, "C5": -0.19, "H6": 0.03, "C7": -0.61}, "work_function_eV": {"clean": 3.36, "with_it": 3.63}, "d_band_centre_of_the_bonded_atoms_when_clean_eV": -1.24, "largest_move_of_a_slab_atom_Å": 0.24, "wavenumbers_cm-1": "251i 159 163 201 271 321 359 440 549 616 778 797 835 1018 1068 1183 1267 1317 1373 2963 3070", "structure_Å": "C1 0.00 0.00 0.84; C2 1.20 1.87 1.13; C3 2.00 1.22 2.07; H4 2.89 1.71 2.50; C5 1.83 -0.18 2.36; H6 2.51 -0.71 3.03; C7 0.77 -0.82 1.65; Ru(s) 0.19 -0.18 -1.32; Al(s) 2.32 0.10 0.08; Al(s) -1.88 -0.58 0.03; Al(s) 0.61 -2.30 0.18; Al(s) -0.45 1.92 0.11; Ru(s) 1.77 2.21 -1.17"}}, "run_times": ["a search for a fragment's poses with the learned potential PET-MAD (91 atoms): 863 s on 16 vCPUs (AMD EPYC).", "a search for a step's saddles with the learned potential PET-MAD (91 atoms): 893 s on 16 vCPUs (AMD EPYC).", "rev-vdW-DF2 search for a saddle and its ends in our DFT code, with the learned potential PET-MAD choosing the steps (91 atoms): 501 s on 16 vCPUs (AMD EPYC).", "rev-vdW-DF2 relaxation of a slab in our DFT code (84 atoms): 28 s on 16 vCPUs (AMD EPYC).", "rev-vdW-DF2 single point on a slab in our DFT code, with a search for lower electronic states, 3 runs (84 to 91 atoms): 19 to 408 s each on 16 vCPUs (AMD EPYC).", "r²SCAN+rVV10 single point on a slab in our DFT code, with a search for lower electronic states, 2 runs (84 to 91 atoms): 89 to 184 s each on 16 vCPUs (AMD EPYC).", "optB88-vdW single point on a slab in our DFT code, with a search for lower electronic states, 2 runs (84 to 91 atoms): 42 to 73 s each on 16 vCPUs (AMD EPYC).", "RPBE single point on a slab in our DFT code, with a search for lower electronic states, 2 runs (84 to 91 atoms): 21 to 38 s each on 16 vCPUs (AMD EPYC).", "searches for saddles and their ends with a learned potential, and not DFT (91 atoms): 23 s on one shared H100.", "rev-vdW-DF2 force constants of an adsorbate by finite differences in our DFT code, 2 runs (91 atoms): 362 to 389 s each on 16 vCPUs (AMD EPYC)."]}